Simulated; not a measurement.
{"formula": "Ag2CdO4", "space_group": "I4_1/a", "property": "point defect", "of": {"defect": "N on O's site"}, "method": {"name": "r²SCAN supercell at one k-point, searched from several starting structures in PBEsol, corrected for its size, and set against HSE06's band edges", "program": "VASP 6.6.1, with our DFT code for the band edges and the permittivity, our DFT code for the search for higher spins, and pydefect 0.10.1 for the correction", "known_error": "Twenty-four acceptors' levels were 0.26 eV from measured ones on average, and mostly too deep; formation energies were 0.5 eV off for Schottky and Frenkel pairs, nearly all in halides, and a like calculation of neutral oxygen vacancies was 0.8 eV off."}, "notes": ["Charges from +1 to −1 were calculated, in a supercell of 70 atoms whose images lie 10.0 Å apart. There, at one mean-value k-point, away from Γ, VASP relaxed nine defect structures with PBEsol, and then, with r²SCAN, the best at each charge that the defect held. A relaxation stops, often at its first step in the second functional, once it is predicted to gain under 4 meV more in the first or 8 meV in the second, and that gain is counted. One that runs out of steps may have up to 50 meV left. The size correction (after Kumagai and Oba) uses a static permittivity of 11.9 to 16.8 by axis.", "The remaining notes are on the crystal's structure and ground state.", "The gap of an oxide of Zn, Cd, In or tetravalent Sn in r²SCAN is often half the real one."], "caution": "Some of these results are doubtful; see the notes after them.", "structure": {"origin_choice": 2, "cell": {"a": 5.874, "c": 10.033}, "sites": [["Ag", "8c", 0, 0, 0], ["Cd", "4b", 0, 0.25, 0.625], ["O", "16f", 0.1541, 0.0503, 0.8245]], "relaxed_in": "r²SCAN", "starting_structure": "a guess, made by putting other elements into another crystal's structure, and relaxing or resizing it with learned potentials"}, "values": {"host_band_gap_eV": 2.15, "stable_charges": null, "transition_levels": [{"charges": "+1/0", "above_valence_band_eV": null, "below_conduction_band_eV": null}, {"charges": "0/-1", "above_valence_band_eV": 2.04, "below_conduction_band_eV": 0.11}], "formation_energy_with_fermi_level_at_valence_band_top_eV": {"+1": null, "0": 4.49, "-1": 6.53}, "formation_energy_with_fermi_level_in_mid_gap_eV": 4.49, "growth_for_these_energies": {"chemical_potentials_from_elements_at_0_K_eV": {"N": -1.12, "O": -0.14}, "in_equilibrium_with": ["solid AgO from the Materials Project", "solid CdO from the Materials Project", "solid Ag₆CdO₈(NO₃) (structure by analogy)"]}, "unpaired_electrons": {"+1": null, "0": 1, "-1": 0}}, "ground_state": {"method": "r²SCAN", "program": "our DFT code", "energy_above_hull_meV_per_atom": 0, "magnetic_order": "none"}, "notes_on_the_results": {"notes": ["Aligned by the mean electrostatic potential, HSE06's valence-band top lies 0.87 eV below r²SCAN's, and its conduction-band bottom 0.21 eV above r²SCAN's, whose gap is 1.08 eV with the supercell's settings. Unless it is said below, a deep level stays put while those edges move, so its depth changes by that edge's shift.", "At a charge of −1, it has 2 Ag at 2.00 Å and 2 Cd at 2.33 to 2.42 Å, where O had 2 Ag at 2.00 Å and 2 Cd at 2.40 to 2.49 Å. At a charge of 0, with one unpaired electron and 76% of the atoms' spin on one N, it has 2 Ag at 1.98 Å and 1 Cd at 2.44 Å, where O had 2 Ag at 2.00 Å and 1 Cd at 2.40 Å. At a charge of +1, it has 2 Ag at 1.97 Å and 1 Cd at 2.36 Å, where O had 2 Ag at 2.00 Å and 1 Cd at 2.40 Å.", "By these energies the crystal can't form from O₂ at 1000 K and 1 bar (−1.10 eV for O), so the growth that needs the least of that gas is taken, whether or not it is the best.", "Where a closed shell's last filled and first empty orbitals lay close in energy and were at least partly localised, our DFT code relaxed it in r²SCAN both without spin and as a triplet. For the charge of +1, where they lay 0.15 eV apart, the triplet puts a hole into the valence band, and so isn't counted as a state of the defect; its total energy is 0.26 eV lower than the closed shell's. With the true, wider gap the defect might hold such a triplet, so the spin at +1 is unsure in r²SCAN. No state with opposed spins and no net moment was sought.", "For the charge of +1 the higher spin is passed over only for how its spread carriers are counted. With the true, wider gap the defect might hold them otherwise than in r²SCAN, and that spin might then be the lower. So the energy at a charge of +1 turns on that, and isn't settled. That leaves the list of stable charges and the level (+1/0) unsettled.", "This method gives each carrier all of its band edge's move from r²SCAN to HSE06, or none of it, though a carrier may really take a part. Carriers that several atoms near the defect share are given none, which may leave the calculated state too low at a charge of +1. So the energy at a charge of +1 turns on that, and isn't settled. That leaves the same results unsettled.", "The level (0/−1) lies inside r²SCAN's own conduction band, and would leave the gap if it moved with that edge to HSE06's. The level (0/−1) lies so near the conduction-band bottom that the charge −1 may not be stable. Only the nearest neighbours are listed, so longer bonds may be left out.", "With two or more holes, this defect may have a lower structure than the search found, since the atoms around it can then bond or move in more ways than were tried. So the values that this is likeliest to change aren't given, and the others are for the structures that were found."]}, "run_times": {"this_property": ["Our DFT code, r²SCAN single point (14 atoms, 4×4×4 k-mesh): 5 s on 4 vCPUs (AMD EPYC).", "Our DFT code, HSE06 single point with band energies (14 atoms, 5×5×5 k-mesh, bands at 2 k-points): 81 s on 16 vCPUs (AMD EPYC).", "Our DFT code, r²SCAN single point with band energies (14 atoms, 5×5×5 k-mesh, bands at 4 k-points): 9 s on 4 vCPUs (AMD EPYC).", "Our DFT code, r²SCAN DFPT Γ-point phonons, permittivity and Born charges with their ground state (14 atoms, 128 k-points, further k-points of its own for the field's response): 59 s on 16 vCPUs (AMD EPYC).", "pydefect, finite-size charge corrections, 16 runs: 2 to 4 s each on 4 vCPUs, summing to 48 s.", "Our DFT code, r²SCAN relaxation of a supercell's atoms, to compare its spins, 2 runs (70 atoms, 1 k-point): 25 s (1 step) and 5.7 min (spin-polarised, 3 steps) on 4 vCPUs.", "Its runs, timed or not, include those on the perfect crystal, and any on an element, but not those behind its hull of competing phases."]}}